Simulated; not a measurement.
{"formula": "BaLaAgS3", "space_group": "Pnma", "property": "orbital make-up of the electronic states", "method": {"name": "r²SCAN+rVV10, with Löwdin's projections of the states", "program": "our DFT code", "known_error": "In our tests on 61 crystals, our DFT code and VASP agreed within 0.05 eV on a centre and 1 point on a share nine times in ten, but another choice of orbitals often changes a share by 10 to 60% of itself, and typically moves a centre by 0.1 eV, or by 0.3 for an early metal's d and 0.7 for a metal's p."}, "notes": ["Our DFT code projects the states on free atoms' orbitals, made orthogonal by Löwdin's method, and our own script averages over energy, so counts and shares are approximate.", "A shell's centre is the mean energy of the middle 80% of its filled states, over all its element's atoms, and its marks are the means around their 10% and 90% points. Its count includes its share of the bonds, so a formally empty shell has one too.", "Energies are from the valence-band top, and states are counted down to −12 eV, or −17 for Ba 5p, La 5d and S 3p. A shell may have gaps between its marks, so its centre is a mean and needn't be a level. Weight in a distant band can pull a mark far out, and the centre too.", "The shares of the highest filled and the lowest empty state are means over any states that are degenerate with them. Those within 0.3 eV can differ, since a flatter band nearby can outweigh that state.", "The rest of the states lies in shells that aren't named, such as most elements' outer s, or in no orbital, as between the atoms. Most metals' empty p shells aren't projected on, so their neighbours' counts and shares take in part of that weight.", "The empty d shell of Ba is projected on for the shares, and not for the counts.", "The d shells of Ba and La are wide enough to take in part of the neighbours' states, so their weight in the filled states can be too high.", "The f shell of La is empty in the free atom, so its count is mixed in from other states, and its weight in the filled states depends much on the projection.", "These states are calculated without spin–orbit coupling, which would split Ba 5p.", "The remaining notes are on the crystal's structure and ground state.", "r²SCAN+rVV10 puts Cu's and Ag's filled d levels too high, so such a compound's gap is typically 0.6 to 1.1 eV too narrow, and can close."], "caution": "The crystal's structure or ground state is in some doubt; see the notes after the results.", "structure": {"cell": {"a": 10.778, "b": 4.237, "c": 13.64}, "sites": [["Ag", "4c", 0.2388, 0.25, 0.2227], ["Ba", "4c", 0.2713, 0.25, 0.4978], ["La", "4c", 0.0109, 0.25, 0.7407], ["S", "4c", 0.0466, 0.25, 0.1171], ["S", "4c", 0.2568, 0.25, 0.8298], ["S", "4c", 0.4208, 0.25, 0.1067]], "relaxed_in": "r²SCAN+rVV10", "starting_structure": "a calculated one from the Open Quantum Materials Database"}, "values": {"filled_shells": {"Ag 4d": {"electrons_per_atom": 9.8, "centre_eV": -3.54, "lower_mark_eV": -4.3, "upper_mark_eV": -1.1}, "Ba 5p": {"electrons_per_atom": 6.0, "centre_eV": -12.26, "lower_mark_eV": -12.9, "upper_mark_eV": -11.2}, "La 5d": {"electrons_per_atom": 1.9, "centre_eV": null, "lower_mark_eV": null, "upper_mark_eV": -0.9}, "La 4f": {"electrons_per_atom": 0.2, "centre_eV": -1.1, "lower_mark_eV": -4.4, "upper_mark_eV": -0.3}, "S 3p": {"electrons_per_atom": 5.0, "centre_eV": -1.82, "lower_mark_eV": -4.0, "upper_mark_eV": -0.5}}, "shares_within_0.3_eV_of_the_valence_band_top_percent": {"S 3p": 72, "Ag 4d": 17, "La 4f": 4, "La 5d": 3, "Ba 5d": 2, "the rest": 3}, "shares_within_0.3_eV_of_the_conduction_band_bottom_percent": {"La 5d": 48, "Ba 5d": 35, "S 3p": 6, "Ag 4d": 3, "La 4f": 2, "the rest": 6}, "shares_of_the_highest_filled_state_percent": {"S 3p": 75, "Ag 4d": 17, "La 4f": 5, "Ba 5d": 1, "the rest": 2}, "shares_of_the_lowest_empty_state_percent": {"La 5d": 48, "Ba 5d": 36, "S 3p": 6, "Ag 4d": 4, "the rest": 6}}, "ground_state": {"method": "r²SCAN+rVV10", "program": "our DFT code", "energy_above_hull_meV_per_atom": 0, "magnetic_order": "none"}, "notes_on_the_results": {"notes": ["Part of La 5d lies far down, among the s bands, which pull its lower mark down to −11.5 eV, and can pull its centre too, which comes out at −3.14 eV, so neither is given as a value.", "The highest energy at which Ba 5p holds most of the states is −11.96 eV, with no empty range between that and the next filled states.", "The remaining notes are on the crystal's structure and ground state.", "Learned potentials relaxed some other structures of this formula and put them higher, and DFT didn't calculate them, so one may still be lower."]}, "run_times": {"this_property": ["Our DFT code, r²SCAN+rVV10 single point with density of states, 2 runs (24 atoms, 54 k-points, 312-point k-mesh for the density of states): 74 to 84 s each on 16 vCPUs (AMD EPYC).", "Of these, the runs added for the analysis of the shells (methods run: r²SCAN+rVV10) used 22 vCPU-minutes.", "Of these, the runs added for the analysis of the band edges (methods run: r²SCAN+rVV10) used 20 vCPU-minutes.", "A calculation may also rest on runs that weren't added for it."]}}